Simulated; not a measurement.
{"formula": "K2Ge(OH)6", "space_group": "R-3", "property": "spin–orbit splittings at the band edges", "method": {"name": "r²SCAN with spin–orbit coupling", "program": "dft", "known_error": "In our tests on 11 semiconductors with no atom heavier than tellurium, r²SCAN's split-off energies were typically 5% under the measured ones (in Carrier and Wei, arXiv:cond-mat/0403409), while its gaps are usually too narrow, and its spin splittings have had only one test against measurement (Sakano et al., arXiv:1205.3005)."}, "notes": ["The bands, and so the gap, were made self-consistent with spin–orbit coupling, with no atom moved.", "The crystal has an inversion, which with time reversal keeps every level twofold, so no band's spins are split.", "Coordinates of k are in the reciprocal axes of the conventional cell.", "The remaining notes are on the crystal's structure and ground state.", "The gap in r²SCAN is typically 20 to 30% too narrow, by our tests."], "structure": {"cell": {"a": 6.39, "c": 12.329}, "sites": [["K", "6c", 0, 0, 0.2889], ["Ge", "3a", 0, 0, 0], ["O", "18f", 0.0572, 0.4722, 0.7547], ["H", "18f", 0.0226, 0.5785, 0.7981]], "relaxed_in": "r²SCAN", "starting_structure": "a calculated one, made by putting other elements into a structure from the Materials Project or the Crystallography Open Database and relaxing it with the learned potential PET-OMat"}, "values": {"r²SCAN_gap_without_the_coupling_eV": 5.05, "r²SCAN_gap_with_the_coupling_eV": 5.05, "valence_top_at": "near k = (0.21, −0.08, 0.29)", "conduction_bottom_at": "Γ", "valence_spin_splitting_meV": 0, "valence_spin_splitting_coefficient_α_eV_Å": 0, "conduction_spin_splitting_meV": 0, "conduction_spin_splitting_coefficient_α_eV_Å": 0}, "ground_state": {"method": "r²SCAN", "program": "dft", "energy_above_hull_meV_per_atom": 0, "magnetic_order": "none"}, "notes_on_the_results": {"notes": ["Without the coupling, neither edge is a threefold level that lies clear of the other bands, so no split-off energy is given."]}, "run_times": {"this_property": ["r²SCAN+SOC single point with band energies (15 atoms, 4×4×4 k-mesh, with a search for the band edges over many further k-points): 5 s on 16 vCPUs (Intel Xeon)."]}}